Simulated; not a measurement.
{"material": "amorphous Si₈₂B₁₈ oxide", "family": "silicate glasses and oxynitrides", "design": {"base": "Si", "second": "B", "second_percent": 18, "third": null, "third_percent": 0, "fourth": null, "fourth_percent": 0, "nitrogen": 0}, "nominal_atomic_percent": {"B": 6.19, "O": 65.64, "Si": 28.18}, "method": "One cell of this glass, which learned potentials quenched from the melt and DFT then relaxed. One cell's values scatter about the glass's. Springs kept the hot anions from pairing. So fast a quench leaves more disorder than a real glass has, and the composition may really crystallise or unmix. VASP then calculated the cells in r²SCAN+rVV10 at one k-point, without spin. A cell counts as relaxed if no force is over 0.15 eV/Å. A learned potential proposes how the ions follow a strain or a field, and directions in which it slides are pinned. That can leave one cell's modulus a fifth too high. The moduli are Voigt's averages, an upper bound. Neighbours are counted within 1.32 times the cation's usual distance to its three nearest anions, and their means are over the cations. The mean bond length averages each kind of bond's median. The formation energy is from the elements' crystals and molecules, whose runs had their own cutoff and k-meshes, with no correction. The electrons' responses are plain r²SCAN's. The spectrum is of independent electrons on a finer mesh, with the empty bands raised by HSE06's shift. Tauc's line is fitted where α is 30,000 to 200,000 per cm, and no gap is given where it ends well below the cells' lowest transitions. The index is at 633 nm, from ε∞ in a finite field, with that spectrum's dispersion.", "check_against_measurements": {"summary": "Against measurements on dense films and bulk glasses of oxides and oxynitrides, this method's mean error, and its root-mean-square error in a change, were: density 1% low and 5% (45 cases); Young's modulus 18% low and 21% (29 cases); index 1% high and 3% (34 cases); dielectric constant κ 3% low and 37% (76 cases); Tauc gap 13% low and 23% (31 cases, and 1 with no value). Over amorphous materials of all sorts, they were 1% high and 2% for 50 bond lengths, and 1% high and 13% for 53 coordination numbers. No formation energy or thermal conductivity was compared.", "properties": {"density": {"bar": "met", "least_change_taken_as_resolved": "12%"}, "Young's modulus": {"bar": "missed, with an error in a change of 21% (23% among films), against a bar of 11% and 64% for predicting no change", "least_change_taken_as_resolved": "26%"}, "refractive index": {"bar": "missed, with an error in a change of 4.1% among films, against a bar of 3.5% and 19% for predicting no change", "least_change_taken_as_resolved": "7%"}, "dielectric constant κ": {"bar": "missed, with an error in a change of 37% (45% among films), against a bar of 15% and 90% for predicting no change", "least_change_taken_as_resolved": "57%"}, "Tauc gap": {"bar": "missed, with an error in a change of 23%, against a bar of 9% and 39% for predicting no change", "least_change_taken_as_resolved": "26%"}, "mean bond length": {"bar": "missed, with an error in a change of 2.7% among films, against a bar of 2% and 22% for predicting no change", "least_change_taken_as_resolved": "4%"}, "mean coordination number": {"bar": "missed, with an error in a change of 13% (15% among films), against a bar of 10% and 69% for predicting no change", "least_change_taken_as_resolved": "17%"}}}, "atoms_in_the_cell": {"B": 6, "O": 65, "Si": 28}, "density_g_per_cm3": 2.234, "youngs_modulus_gpa": 56.691, "mean_coordination": 3.794, "mean_bond_length_angstrom": 1.582, "formation_energy_ev_per_atom": -2.884, "bulk_modulus_gpa": 28.092, "shear_modulus_gpa": 24.359, "failures": [], "structure_from_the_learned_potential": {"cubic_cell_side_angstrom": 11.221, "positions_angstrom": {"B": [[3.378, 6.952, 3.318], [4.783, 8.229, 6.435], [2.805, 2.526, 5.912], [4.666, 0.022, 3.65], [6.98, 0.115, 4.449], [6.422, 5.355, 3.042]], "O": [[6.555, 9.124, 2.894], [6.242, 10.656, 0.662], [10.914, 5.903, 1.755], [8.253, 10.78, 9.465], [8.94, 6.341, 11.203], [8.939, 1.712, 8.074], [0.374, 2.066, 1.074], [8.69, 9.214, 7.341], [2.497, 5.627, 5.837], [9.051, 4.276, 8.505], [1.314, 1.008, 8.379], [8.679, 2.506, 4.66], [7.716, 10.809, 5.48], [1.955, 1.398, 3.024], [7.735, 4.859, 5.369], [7.407, 2.33, 9.753], [5.709, 8.222, 7.45], [4.932, 6.242, 9.099], [6.54, 6.605, 3.382], [2.346, 1.287, 5.587], [1.547, 7.809, 8.703], [10.061, 3.987, 0.16], [9.541, 8.46, 9.723], [2.401, 5.448, 9.283], [7.744, 8.173, 5.087], [2.52, 2.668, 9.84], [9.113, 2.257, 1.955], [5.15, 8.175, 5.089], [0.003, 5.804, 7.952], [3.459, 7.043, 11.068], [10.17, 0.625, 3.71], [2.768, 3.103, 1.243], [6.986, 6.005, 7.547], [3.873, 7.678, 2.299], [10.932, 0.373, 6.282], [2.348, 7.506, 3.989], [7.546, 0.635, 3.326], [4.336, 1.366, 11.216], [6.365, 4.188, 2.692], [2.681, 2.979, 7.197], [3.469, 8.247, 6.774], [5.637, 0.08, 4.598], [8.138, 8.74, 0.681], [1.666, 10.023, 7.241], [9.935, 9.514, 5.007], [7.142, 7.584, 9.64], [10.175, 4.108, 6.167], [1.035, 10.512, 4.333], [4.738, 0.508, 2.392], [0.964, 7.754, 6.19], [9.606, 4.609, 3.582], [6.804, 3.413, 7.343], [10.695, 10.447, 8.613], [9.663, 1.403, 10.736], [3.398, 3.322, 4.955], [4.259, 4.302, 10.767], [0.299, 6.013, 4.354], [5.146, 5.031, 5.917], [3.786, 9.832, 0.627], [5.708, 8.097, 0.617], [0.336, 3.348, 8.39], [0.232, 6.178, 10.498], [3.893, 5.703, 3.667], [3.504, 10.687, 4.073], [0.885, 3.848, 2.959]], "Si": [[0.528, 11.104, 7.596], [6.707, 9.205, 1.244], [7.992, 3.036, 8.371], [1.509, 6.712, 5.116], [8.508, 9.424, 5.759], [1.033, 6.319, 9.107], [10.084, 2.444, 0.672], [1.498, 2.612, 2.094], [9.282, 9.72, 8.754], [8.882, 1.54, 3.375], [3.541, 2.835, 11.072], [10.498, 4.37, 7.74], [10.338, 5.58, 0.274], [9.062, 4.031, 4.98], [2.204, 0.381, 4.235], [3.779, 5.733, 10.106], [8.565, 1.135, 9.592], [3.75, 4.903, 5.097], [11.073, 5.088, 3.132], [6.183, 7.044, 8.475], [6.623, 4.818, 6.533], [8.413, 7.749, 10.631], [6.465, 8.045, 4.125], [10.78, 10.872, 4.835], [4.712, 0.011, 0.856], [1.733, 2.541, 8.455], [4.111, 8.195, 0.798], [1.943, 8.46, 7.267]]}}, "structure_relaxed_by_dft": {"cubic_cell_side_angstrom": 11.202, "positions_angstrom": {"B": [[3.365, 6.95, 3.31], [4.771, 8.219, 6.414], [2.802, 2.518, 5.907], [4.675, 0.027, 3.643], [6.977, 0.099, 4.451], [6.419, 5.33, 3.031]], "O": [[6.541, 9.114, 2.89], [6.247, 10.645, 0.646], [10.894, 5.887, 1.752], [8.231, 10.744, 9.44], [8.915, 6.313, 11.184], [8.922, 1.708, 8.051], [0.381, 2.054, 1.08], [8.688, 9.16, 7.33], [2.476, 5.63, 5.832], [9.021, 4.274, 8.496], [1.295, 1.024, 8.377], [8.645, 2.485, 4.644], [7.703, 10.761, 5.483], [1.961, 1.393, 3.028], [7.702, 4.836, 5.358], [7.395, 2.31, 9.749], [5.697, 8.228, 7.433], [4.925, 6.244, 9.068], [6.526, 6.586, 3.355], [2.364, 1.269, 5.584], [1.543, 7.808, 8.688], [10.055, 3.968, 0.148], [9.543, 8.43, 9.715], [2.398, 5.444, 9.246], [7.736, 8.135, 5.069], [2.506, 2.682, 9.837], [9.093, 2.243, 1.939], [5.139, 8.148, 5.068], [11.19, 5.81, 7.927], [3.445, 7.044, 11.036], [10.168, 0.629, 3.7], [2.764, 3.117, 1.25], [6.985, 6.012, 7.53], [3.863, 7.674, 2.29], [10.915, 0.374, 6.266], [2.328, 7.498, 3.979], [7.551, 0.592, 3.315], [4.337, 1.384, 11.199], [6.373, 4.157, 2.702], [2.662, 2.982, 7.19], [3.457, 8.226, 6.75], [5.631, 0.102, 4.608], [8.133, 8.722, 0.689], [1.685, 10.028, 7.232], [9.927, 9.485, 4.991], [7.131, 7.597, 9.623], [10.143, 4.086, 6.155], [1.046, 10.475, 4.329], [4.758, 0.518, 2.385], [0.945, 7.764, 6.182], [9.574, 4.594, 3.572], [6.77, 3.413, 7.351], [10.677, 10.423, 8.592], [9.663, 1.382, 10.705], [3.389, 3.321, 4.95], [4.255, 4.313, 10.749], [0.276, 6.008, 4.357], [5.121, 5.04, 5.929], [3.789, 9.831, 0.624], [5.698, 8.081, 0.617], [0.323, 3.361, 8.392], [0.235, 6.161, 10.477], [3.886, 5.701, 3.666], [3.51, 10.655, 4.043], [0.876, 3.836, 2.972]], "Si": [[0.53, 11.093, 7.585], [6.698, 9.192, 1.242], [7.967, 3.029, 8.367], [1.484, 6.715, 5.111], [8.504, 9.379, 5.75], [1.027, 6.315, 9.082], [10.073, 2.427, 0.663], [1.5, 2.608, 2.102], [9.272, 9.684, 8.74], [8.868, 1.524, 3.358], [3.54, 2.848, 11.059], [10.465, 4.372, 7.724], [10.32, 5.561, 0.271], [9.029, 4.01, 4.966], [2.213, 0.365, 4.232], [3.772, 5.737, 10.074], [8.554, 1.118, 9.568], [3.734, 4.903, 5.096], [11.042, 5.078, 3.133], [6.177, 7.053, 8.455], [6.602, 4.817, 6.532], [8.403, 7.729, 10.619], [6.454, 8.018, 4.107], [10.771, 10.845, 4.82], [4.718, 0.027, 0.849], [1.72, 2.555, 8.453], [4.099, 8.192, 0.792], [1.941, 8.461, 7.252]]}}, "run_times": ["melt and quench on the learned potential PET-MAD-S 1.6 (with VASP's single points, to correct its pressure), 5 runs (99 atoms): 2,491 to 6,543 s each on 4 vCPUs (AMD EPYC, Intel Xeon).", "r²SCAN+rVV10 relaxation in VASP, 6 runs (99 atoms): 210 to 739 s each on 16 vCPUs (AMD EPYC, Intel Xeon).", "r²SCAN response to a field in VASP, 4 runs (99 atoms): 627 to 1,470 s each on 16 vCPUs (AMD EPYC, Intel Xeon).", "r²SCAN+rVV10 force constants in VASP, 4 runs (99 atoms): 400 to 827 s each on 16 vCPUs (AMD EPYC, Intel Xeon).", "r²SCAN+rVV10 elastic constants in VASP, 6 runs (99 atoms): 630 to 1,231 s each on 16 vCPUs (AMD EPYC, Intel Xeon).", "HSE06 levels in VASP, 4 runs (99 atoms): 102 to 147 s each on 16 vCPUs (AMD EPYC).", "r²SCAN optical spectrum in VASP, 4 runs (99 atoms): 371 to 588 s each on 16 vCPUs (AMD EPYC).", "r²SCAN response to a field in VASP (again, by damped steps, as the Born charges had missed their sum rule) (99 atoms): 1,239 s on 16 vCPUs (AMD EPYC).", "melt and quench on the learned potential PET-MAD-S 1.6 (99 atoms): 2,955 s on 4 vCPUs (Intel Xeon)."]}